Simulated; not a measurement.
{"formula": "K5Ti2F12", "space_group": "P1", "property": "effective masses", "method": {"name": "r²SCAN+U without spin–orbit coupling or phonons, as the bare bands' conductivity masses, averaged over each edge's carriers at 300 K", "program": "The DFT code and BoltzTraP2 26.3.1"}, "notes": ["A carrier's mass is the harmonic mean over directions.", "The distance to the next band is the least at one k-point, among the states within 0.1 eV of the edge.", "A density-of-states mass is that of one band with both spins which would hold as many carriers.", "The moments are held in their order, which a real crystal may have lost at 300 K. Another order, even of nearly the same energy, can halve or double a heavy mass.", "Values are capped at 50 mₑ. A heavier mass is only rough, and the interpolation's noise can make it far too light.", "These masses can depend strongly on the U, and with the same U two codes differed by a quarter in one of our tests. Real carriers in such a crystal may hop as small polarons, which are left out.", "Coordinates of k are in the reciprocal axes of the conventional cell.", "The remaining notes are on the crystal's structure and ground state.", "In our tests on five chlorides and bromides, the gap in r²SCAN with a U was up to 1.5 eV too narrow. We have tested no fluoride, whose gap may be several eV too narrow.", "r²SCAN+U can choose the wrong magnetic order, or give one to a crystal that really has none.", "A U can give moments to a compound with one d electron that really has none, as it does the metal SrVO₃, and VO₂, whose ions really pair."], "caution": "Some of these results are doubtful; see the notes after them.", "values": {"electron_mass_mₑ": "over 50", "electron_masses_by_direction_mₑ": {"at 17° from a": "over 50", "at 18° from the normal to the ac plane": "over 50", "normal to the ab plane": "over 50"}, "electron_density_of_states_mass_mₑ": 36, "effective_density_of_conduction_states_at_300_K_per_cm3": 5.4e+21, "conduction_bottom_at": "Γ", "distance_to_the_next_conduction_band_of_its_spin_eV": 0.01, "distance_to_the_conduction_bottom_of_the_other_spin_eV": 0.01, "hole_mass_mₑ": "over 50", "hole_masses_by_direction_mₑ": {"at 4° from b": "over 50", "at 4° from the normal to the bc plane": "over 50", "normal to the ab plane": "over 50"}, "hole_density_of_states_mass_mₑ": 19, "effective_density_of_valence_states_at_300_K_per_cm3": 2.1e+21, "valence_top_at": "zone-boundary point k = (0, 0.5, −0.5)", "distance_to_the_next_valence_band_of_its_spin_eV": "over 3", "distance_to_the_valence_top_of_the_other_spin_eV": "over 3"}, "structure": {"cell": {"a": 5.948, "b": 6.892, "c": 8.619, "alpha": 93.61, "beta": 89.11, "gamma": 106.21}, "sites": [["K", "1a", 0, 0, 0], ["K", "1a", 0.0916, 0.2014, 0.4505], ["K", "1a", 0.2488, 0.5769, 0.1615], ["K", "1a", 0.5457, 0.1891, 0.7278], ["K", "1a", 0.7165, 0.7059, 0.439], ["Ti", "1a", 0.1819, 0.6513, 0.6935], ["Ti", "1a", 0.5529, 0.1123, 0.2286], ["F", "1a", 0.1078, 0.6732, 0.9032], ["F", "1a", 0.1088, 0.8989, 0.667], ["F", "1a", 0.2163, 0.9482, 0.2542], ["F", "1a", 0.237, 0.6184, 0.4797], ["F", "1a", 0.2425, 0.4014, 0.7234], ["F", "1a", 0.4662, 0.1543, 0.0191], ["F", "1a", 0.4765, 0.3648, 0.3032], ["F", "1a", 0.4956, 0.79, 0.7238], ["F", "1a", 0.6406, 0.8581, 0.1738], ["F", "1a", 0.6356, 0.0716, 0.4437], ["F", "1a", 0.8691, 0.5051, 0.6472], ["F", "1a", 0.8902, 0.267, 0.1975]], "relaxed_in": "r²SCAN+U (U = 1.4 eV on Ti)", "starting_structure": "a calculated one from the Alexandria database"}, "ground_state": {"method": "r²SCAN+U", "program": "dft", "energy_above_hull_meV_per_atom": 38, "magnetic_order": "ferromagnetic", "kind_of_order_is_decided_in_this_method": false}, "notes_on_the_results": {"notes": ["The conduction band comes within 0.02 eV of its bottom at the zone-boundary point k = (0, 0.5, −0.5) too.", "Electrons, whose edge lies at Γ: 250 mₑ at 17° from a, 370 at 18° from the normal to the ac plane and 45000 normal to the ab plane, with a harmonic mean of 450. Their band comes within 0.02 eV of that edge at the zone-boundary point k = (0, 0.5, −0.5), where the gap counts as direct. Their density-of-states mass, that of one band with both spins which would hold as many carriers as all their valleys do, is 36.1 mₑ. At the edge's own wavevector, the next band of its spin lies 0.03 eV higher. Among the states within 0.1 eV of the edge, that vertical distance falls to about 0.01 eV. The other spin's edge lies about 0.01 eV higher.", "Holes, whose edge lies at the zone-boundary point k = (0, 0.5, −0.5): 330 mₑ at 4° from b, 990 at 4° from the normal to the bc plane and 13000 normal to the ab plane, with a harmonic mean of 730. Their density-of-states mass, that of one band with both spins which would hold as many carriers as all their valleys do, is 19.0 mₑ. At the edge's own wavevector, the next band of its spin lies 4.68 eV lower. Among the states within 0.1 eV of the edge, that vertical distance falls to about 4.61 eV. The other spin's edge lies about 4.60 eV lower.", "The gap of these bands, 0.20 eV, is well under HSE06's, 1.27, but HSE06 can overstate the gaps of such compounds, so either may be the nearer.", "The real crystal may be a metal, without these band edges.", "The remaining notes are on the crystal's structure and ground state.", "The magnetic order is undecided, since the lowest states are too close to rank with confidence."], "on_the_method": {"known_error": "We have no test on magnets or on bands as narrow as its electrons' and holes', whose masses depend strongly on the functional and the U, and whose real carriers often hop as small polarons."}}, "run_times": {"this_property": ["r²SCAN+U single point with band energies, 4 runs (19 atoms, 144 k-points, spin-polarised): from 42 s (bands at 85 k-points) to 2.4 min (bands at 320 k-points) on 16 vCPUs, summing to 5.3 min.", "BoltzTraP2, band interpolation and Boltzmann transport (19 atoms, 7 bands, 85 irreducible k-points): 7 s on 4 vCPUs (AMD EPYC).", "Together these used 86 vCPU-minutes."]}}